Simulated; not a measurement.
{"series": "The Al vacancy on RuAl (CsCl type)", "what_changes": "the face", "about": "These values are gathered from the members' own records, and the series may have further members that aren't given here. A pair of members is compared in the methods that have both. The methods disagree on it if two put it in opposite orders, each by more than any stated margin, and it's otherwise too close to tell if one is within that margin. Signs are counted likewise. A percentage is null where the mean size is within the margin. Agreement between methods doesn't show that they're right.", "quantities": [{"quantity": "its migration barrier in the easiest direction, in eV", "methods_and_checks": ["Plane-wave DFT, on the structures of each member's meta-GGA, which began from a learned potential's search. PBEsol and RPBE are single points. A migration barrier is the highest saddle of the lowest route found on which the defect advances without end, over the lowest form that has the same atoms, which needn't lie on that route. The faces are bare and relaxed, and are ideal cuts unless a note says otherwise. A plane's energy here is the mean of an ideal cut's two sides, so a single face of another plane can be lower. This method missed its lab check. The main method differed from 11 measured barriers of a metal's own adatom, on faces of Al, Cu, Ir, Rh and W, by 22% on average (9 too high), and gave no value for 1 more. Our limit for passing is 20%. Vacancies, formation energies and compounds' faces are unchecked."], "members": [{"member": "(100)", "note": "Its cell has 112 sites.", "r²SCAN": 1.57, "PBEsol": 1.42, "RPBE": 1.35}, {"member": "(110)"}, {"member": "(111)", "note": "Its cell has 99 sites. In r²SCAN the Al adatom on (111) forms for under 0.15 eV, so in equilibrium this face wouldn't stay as it was cut. In r²SCAN the Ru vacancy on (111) forms for under 0.15 eV, so in equilibrium this face wouldn't stay as it was cut.", "r²SCAN": 1.16, "PBEsol": 1.21, "RPBE": 1.1}, {"member": "(211)"}]}, {"quantity": "its activation energy in the easiest direction, with its effective formation from the bulk at the exact composition, in eV", "methods_and_checks": ["Plane-wave DFT, on the structures of each member's meta-GGA, which began from a learned potential's search. PBEsol and RPBE are single points. A migration barrier is the highest saddle of the lowest route found on which the defect advances without end, over the lowest form that has the same atoms, which needn't lie on that route. The faces are bare and relaxed, and are ideal cuts unless a note says otherwise. A plane's energy here is the mean of an ideal cut's two sides, so a single face of another plane can be lower. This method missed its lab check. The main method differed from 11 measured barriers of a metal's own adatom, on faces of Al, Cu, Ir, Rh and W, by 22% on average (9 too high), and gave no value for 1 more. Our limit for passing is 20%. Vacancies, formation energies and compounds' faces are unchecked."], "members": [{"member": "(100)", "note": "Its cell has 112 sites. Among the single defects, which set the chemical potentials: The search found other magnetic states, lower by up to 0.48 eV in r²SCAN, 0.15 eV in PBEsol and 0.24 eV in RPBE. Their energies are used, but their structures weren't relaxed again. r²SCAN tends to overstate metals' magnetism.", "r²SCAN": 3.0, "PBEsol": 2.75, "RPBE": 2.5}, {"member": "(110)"}, {"member": "(111)", "note": "Its cell has 99 sites. In r²SCAN the Al adatom on (111) forms for under 0.15 eV, so in equilibrium this face wouldn't stay as it was cut. In r²SCAN the Ru vacancy on (111) forms for under 0.15 eV, so in equilibrium this face wouldn't stay as it was cut. Among the single defects, which set the chemical potentials: The search found other magnetic states, lower by up to 0.48 eV in r²SCAN, 0.15 eV in PBEsol and 0.24 eV in RPBE. Their energies are used, but their structures weren't relaxed again. r²SCAN tends to overstate metals' magnetism.", "r²SCAN": 1.53, "PBEsol": 1.75, "RPBE": 1.41}, {"member": "(211)"}]}]}